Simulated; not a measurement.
{"formula": "WOF4", "space_group": "I4", "property": "point defect", "of": {"defect": "interstitial O"}, "method": {"name": "r²SCAN+rVV10 supercell at one k-point, searched from several starting structures in PBEsol, corrected for its size, and set against HSE06's band edges", "program": "VASP 6.6.1, with our DFT code for the band edges and the permittivity, and pydefect 0.10.1 for the correction"}, "notes": ["Charges from +4 to −2 were calculated, in a supercell of 60 atoms whose images lie 9.8 Å apart. There, at one mean-value k-point, away from Γ, VASP relaxed 36 defect structures with PBEsol, and then, with r²SCAN+rVV10, the best at each charge that the defect held. A relaxation stops, often at its first step in the second functional, once it is predicted to gain under 4 meV more in the first or 8 meV in the second, and that gain is counted. One that runs out of steps may have up to 50 meV left. The size correction (after Kumagai and Oba) uses a static permittivity of 4.0 to 5.6 by axis.", "Each charge's spin was chosen at a k-point that splits degenerate levels, and in PBEsol unless another came close there, so a higher one may be the true one. Only its likeliest places were calculated, so a lower one may have been missed. Only the nearest neighbours are listed, so longer bonds may be left out.", "The remaining notes are on the crystal's structure and ground state.", "In a wide-gap oxide of Ti, V, Nb, Ta, Mo or W, the gap in r²SCAN+rVV10 is typically 0 to 15% below the measured edge of absorption, by our tests.", "With spin–orbit coupling a gap in r²SCAN+rVV10 is usually too narrow, so it needn't be nearer the real one than the gap without."], "caution": "Some of these results are doubtful; see the notes after them.", "structure": {"cell": {"a": 6.317, "c": 3.955}, "sites": [["W", "2a", 0, 0, 0], ["O", "2a", 0, 0, 0.4346], ["F", "8c", 0.0857, 0.2746, 0.9186]], "relaxed_in": "r²SCAN+rVV10", "starting_structure": "a calculated one from the Materials Project"}, "values": {"stable_charges": null, "transition_levels": null, "formation_energy_with_fermi_level_at_valence_band_top_eV": null, "formation_energy_with_fermi_level_in_mid_gap_eV": null}, "ground_state": {"method": "r²SCAN+rVV10", "program": "our DFT code", "energy_above_hull_meV_per_atom": 0, "magnetic_order": "none"}, "notes_on_the_results": {"notes": ["The band edges are HSE06's, by our DFT code, 6.3 eV apart. Aligned by the mean electrostatic potential, HSE06's valence-band top lies 0.89 eV below r²SCAN+rVV10's, and its conduction-band bottom 0.50 eV above r²SCAN+rVV10's, whose gap is 4.89 eV with the supercell's settings. These values leave out spin–orbit coupling, which narrows the ground state's gap by 0.13 eV. Unless it is said below, a deep level stays put while those edges move, so its depth changes by that edge's shift.", "The defect's levels aren't settled, since at a charge of +4 the whole cell rearranged. Started from the same rearrangement, the perfect supercell gains nothing that matters in PBEsol, so the rearrangement is the defect's own, and reaches too far for this cell.", "The study goes on without counting those runs of the defect, so none of the numbers below is settled. As the Fermi level rises through the gap, the defect's charge goes from +3 to +2, then +1, then 0, then −2. (+3/+2) lies 0.02 eV above the valence-band top and 6.26 eV below the conduction-band bottom. (+2/+1) lies 2.13 eV above the valence-band top and 4.15 eV below the conduction-band bottom. (+1/0) lies 2.68 eV above the valence-band top and 3.60 eV below the conduction-band bottom. (0/−2) lies 4.85 eV above the valence-band top and 1.43 eV below the conduction-band bottom. It takes more than one electron at once (negative U), and there the charge −1 lies 0.14 eV higher.", "At a charge of −2, it has 1 W at 1.69 Å, and one F atom has moved 0.9 Å away from it. At a charge of 0, it has 1 O at 1.46 Å. At a charge of +1, with one unpaired electron and 91% of the atoms' spin on two O, it has 1 O at 1.32 Å, and one F atom has moved 0.8 Å away from it. At a charge of +2, with two unpaired electrons and 93% of the atoms' spin on two O, it has 1 O at 1.22 Å, and 2 W atoms have moved 0.8 to 1.0 Å off their sites. At a charge of +3, with one unpaired electron and 82% of the atoms' spin on two O, it has 1 O at 1.19 Å, and 2 W atoms have moved 0.8 to 0.9 Å off their sites.", "Formation energy, not settled: 2.90 eV with the Fermi level in mid-gap (−1.94 eV at the valence-band top and 0.04 eV at the conduction-band bottom), under the conditions of growth that favour the defect most, with a chemical potential, counted from the element at 0 K, of −1.10 eV for O, in equilibrium with O₂ gas at 1000 K and 1 bar. Under the conditions that favour it least, it costs 2.22 eV more. Where the energy is below zero, the defect would form until it had moved the Fermi level.", "At a charge of +1 the defect can capture an electron from the conduction-band bottom, which frees 3.60 eV. Its luminescence isn't settled, since its levels aren't, so these numbers are only for information. The atoms then move, by 5.0 amu^½ Å in mass-weighted distance, and give 1.69 eV to phonons, so the emission peaks at 1.91 eV. Of that relaxation, 0.30 eV is the correction for the cell's size, mostly for the ions' polarisation beyond it. The motion and its forces are only those within the cell. By the forces that set off that motion, the phonons' mean energy is 62 meV, and so the Huang–Rhys factor is 27. That makes the band 0.76 eV wide at half its height in the cold, and 0.83 eV at 300 K. The two states' parabolas cross 0.54 eV up, which is the classical barrier to capture without light. Any error in HSE06's gap passes into these energies.", "At a charge of +4 at least one starting structure didn't settle, or rearranged the whole cell, and is left out. That near the valence-band top, and at so high a charge, (+3/+2) may not lie in the gap at all, given the error of the correction for the cell's size.", "These further numbers aren't settled. Another state at a charge of +4 isn't counted, since the whole cell rearranged. If it is counted, then by r²SCAN+rVV10's own states, at +4, +3, +2, +1, 0, −1 and −2, the uncounted state at a charge of +4 misses being stable by 0.75 eV."], "on_the_method": {"known_error": "This sort of defect wasn't checked systematically, but donors' levels deeper than 0.1 eV were 0.4 eV from measured ones on average, and anion vacancies' 0.6 eV; formation energies were 0.5 eV off for Schottky and Frenkel pairs, nearly all in halides, and a like calculation of neutral oxygen vacancies was 0.8 eV off."}}, "run_times": {"this_property": ["Our DFT code, r²SCAN single point, 2 runs (6 atoms): 5 s (108 k-points) and 9 s (500 k-points) on 4 vCPUs (AMD EPYC).", "Our DFT code, r²SCAN single point with band energies, 3 runs (6 atoms, 108 k-points): from 6 s (bands at 59 k-points) to 10 s (bands at 113 k-points) on 4 vCPUs (AMD EPYC), summing to 22 s.", "Our DFT code, HSE06 single point with band energies (6 atoms, 81 k-points, bands at 5 k-points): 18 s on 16 vCPUs (AMD EPYC).", "Our DFT code, r²SCAN single point with band energies (6 atoms, 360 k-points, bands at 4 k-points): 7 s on 4 vCPUs (AMD EPYC).", "Our DFT code, r²SCAN DFPT Γ-point phonons, permittivity and Born charges with their ground state (6 atoms, 108 k-points, further k-points of its own for the field's response): 46 s on 4 vCPUs (Intel Xeon Platinum 8223CL).", "pydefect, finite-size charge corrections, 47 runs: 2 to 4 s each on 4 vCPUs, summing to 1.9 min.", "Its runs, timed or not, include those on the perfect crystal, and any on an element, but not those behind its hull of competing phases."]}}